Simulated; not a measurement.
{"series": "Knocking atoms off bare Cu(111), then modified (added H: 6 in the cell, or 9.1 per nm²), along the normal", "what_changes": "the kicked atoms", "about": "These values are gathered from the members' own records, and the series may have further members that aren't given here. A pair of members is compared in the methods that have both. The methods disagree on it if two put it in opposite orders, each by more than any stated margin, and it's otherwise too close to tell if one is within that margin. Signs are counted likewise. A percentage is null where the mean size is within the margin. Agreement between methods doesn't show that they're right.", "quantities": [{"quantity": "the least kick that takes it off, in eV", "methods_and_checks": ["Molecular dynamics in r²SCAN in VASP, on few k-points, with each threshold found to within 3%. Where surfaces are compared, each has one site, chosen for its few bonds to the host, and beside a foreign atom if any is. It needn't be the easiest site. A group's atoms all get the same velocity, and the threshold for a recoil of just one of them could be quite different. A sample was searched again in other functionals. Three thresholds in r²SCAN were checked against electron-beam damage. A threshold's largest part is the energy to free an atom, which was checked by 24 elements' cohesive energies, without zero-point or spin–orbit terms. In r²SCAN those are a mean of 0.36 eV (6%) off, and the differences between elements 0.51 eV (25%), of which 94% have the right sign. The three thresholds meet the marks that were set beforehand, but those differences miss theirs, of 20%, so a comparison between elemental solids is rough."], "members": [{"member": "Cu from atom 48, with 11 bonds to Cu and H", "note": "It probably has to squeeze past another atom.", "r²SCAN": 5.21}, {"member": "CuH from atom 48, with 12 bonds to Cu and H", "note": "Cu leaves.", "r²SCAN": 5.3}, {"member": "H from atom 60, with 3 bonds to Cu", "r²SCAN": 2.65}]}, {"quantity": "the frozen removal energy, in eV", "methods_and_checks": ["In VASP, on few k-points. The energy to take the kicked atoms far away with every atom frozen, theirs and the slab's, as single points on the r²SCAN structure. The slab and the free atoms are each neutral, and each the lowest that a few starting spins led to. The other methods start from r²SCAN's electronic states, and only rVV10 has long-range dispersion. Nothing relaxes, so it's more than a desorption energy. It can't be measured."], "members": [{"member": "Cu from atom 48, with 11 bonds to Cu and H", "r²SCAN": 4.99, "r²SCAN+rVV10": 5.25, "PBEsol": 5.28, "RPBE": 3.78}, {"member": "CuH from atom 48, with 12 bonds to Cu and H", "r²SCAN": 5.01, "r²SCAN+rVV10": 5.31, "PBEsol": 5.22, "RPBE": 3.57}, {"member": "H from atom 60, with 3 bonds to Cu", "r²SCAN": 2.64, "r²SCAN+rVV10": 2.68, "PBEsol": 2.73, "RPBE": 2.31}], "agreement": {"margin": 0.1, "all methods": {"on_each_member's_sign": {"agree": 3, "disagree": 0}, "on_each_pair's_order": {"agree": 2, "disagree": 0, "too_close_to_tell": 1}}, "r²SCAN+rVV10 against r²SCAN": {"on_each_member's_sign": {"agree": 3, "disagree": 0}, "on_each_pair's_order": {"agree": 2, "disagree": 0, "too_close_to_tell": 1}, "mean_difference": 0.2, "mean_absolute_difference_as_percent_of_the_mean_size": 4.7, "mean_absolute_difference_in_changes_between_members_as_percent_of_their_mean_size": 11.0}, "PBEsol against r²SCAN": {"on_each_member's_sign": {"agree": 3, "disagree": 0}, "on_each_pair's_order": {"agree": 2, "disagree": 0, "too_close_to_tell": 1}, "mean_difference": 0.197, "mean_absolute_difference_as_percent_of_the_mean_size": 4.7, "mean_absolute_difference_in_changes_between_members_as_percent_of_their_mean_size": 8.4}, "RPBE against r²SCAN": {"on_each_member's_sign": {"agree": 3, "disagree": 0}, "on_each_pair's_order": {"agree": 2, "disagree": 0, "too_close_to_tell": 1}, "mean_difference": -0.993, "mean_absolute_difference_as_percent_of_the_mean_size": 23.6, "mean_absolute_difference_in_changes_between_members_as_percent_of_their_mean_size": 46.8}}}]}